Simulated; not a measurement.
{"formula": "CoP3", "space_group": "Im-3", "property": "the elastic constants, and the bulk, shear and Young's moduli, in HSE06", "method": {"name": "small strains in HSE06, starting from the crystal as relaxed in HSE06", "program": "dft", "run_in": "HSE06", "as_run": ["The DFT code strained the relaxed crystal in HSE06. Its stresses are corrected for a coarse k-mesh by runs of r²SCAN. r²SCAN has next to no gap there, so that correction is rough."], "in_general": "The crystal is relaxed in HSE06, with D3 dispersion if its ground state is in HSE06+D3 or has layers, chains or molecules, and strained slightly along each independent direction, in its magnetic order. Each cell's atoms are relaxed on a coarse k-mesh, and r²SCAN's change of stress on a fine one corrects for that, except in magnetic, correlated or nearly gapless insulators. The moduli are Hill's means at 0 K. The DFT code relaxes the crystal and each strained cell's atoms, and gives the stresses. Our own scripts combine them and fit the constants."}, "caution": "Some of these results are doubtful; see the notes after them.", "structure": {"cell": {"a": 7.657}, "sites": [["Co", "8c", 0.25, 0.25, 0.25], ["P", "24g", 0, 0.1453, 0.3491]], "relaxed_in": "HSE06", "starting_structure": "a measured one from the Crystallography Open Database"}, "values": {"bulk_modulus_in_HSE06_in_GPa": 160, "shear_modulus_in_HSE06_in_GPa": 134, "Young's_modulus_in_HSE06_in_GPa": 315}, "notes_on_the_results": {"notes": ["The DFT code strained the relaxed crystal in HSE06. Its stresses are corrected for a coarse k-mesh by runs of r²SCAN. r²SCAN has next to no gap there, so that correction is rough.", "Elastic constants in GPa (atoms relaxed under strains of about 2%): C₁₁ = 350, C₁₂ = 64.5, C₄₄ = 129.", "A polycrystal, by Hill's mean: bulk modulus 160 GPa, shear modulus 134 GPa, Young's modulus 315 GPa, Poisson's ratio 0.17.", "With 125 k-points on the coarse mesh in place of 64, the bulk and shear moduli are 160 and 134 GPa, and single strains' stiffnesses move by up to 1%.", "Held at the hybrid's lattice and not its own, and with its atoms relaxed, r²SCAN gives a bulk modulus of 167 GPa and a shear modulus of 134 GPa."], "on_the_method": {"caveats": ["With 125 k-points on the coarse mesh in place of 64, the bulk and shear moduli are 160 and 134 GPa, and single strains' stiffnesses move by up to 1%."]}}, "run_times": {"this_calculation": ["r²SCAN relaxation in a fixed cell for the elastic constants, 3 runs (16 atoms, 9×9×9 k-mesh): from 11 s (3 steps) to 3.3 min (5 steps) on 16 vCPUs (AMD EPYC), summing to 4.5 min.", "HSE06 relaxation in a fixed cell for the elastic constants, 2 runs (16 atoms, 4×4×4 k-mesh): 2.4 min (3 steps) and 2.5 min (4 steps) on 16 vCPUs (AMD EPYC).", "r²SCAN single point for the elastic constants, 4 runs (16 atoms): from 7 s to 12 s (both of those: 4×4×4 k-mesh) on 4 vCPUs, summing to 37 s.", "r²SCAN single point for the elastic constants, 2 runs (16 atoms, 9×9×9 k-mesh): 17 to 30 s each on 16 vCPUs.", "HSE06 single point for the elastic constants, 2 runs (16 atoms, 5×5×5 k-mesh): 2.6 to 3.0 min each on 16 vCPUs (AMD EPYC).", "Together these used 4.3 vCPU-hours."]}}